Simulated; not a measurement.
{"material": "amorphous SiO₂/largely crystalline HfO₂ with an oxide layer of 50% Al and 50% Sc", "family": "dipole layers between amorphous silica and largely crystalline hafnia", "design": {"dopant": "Sc", "codopant": "Al", "share": 50}, "added_cations_1e14_per_cm2": {"Al": 3.63, "Sc": 3.63}, "method": "Learned potentials made this structure. NEP89 quenched the two films, and PET-MAD relaxed them, and then, with every mass set to 25 u, melted the middle of the stack at 5000 K, held it at 3200 K for 4.5 ps, cooled it to 1400 K in 9 ps and then to 100 K, and relaxed it. r²SCAN at 500 eV (PAW, Γ point, dipole correction) then relaxed it for up to 12 steps, towards 0.12 eV/Å. Atoms tagged 0 stayed where the potentials put them, and those tagged 2 moved as one body. The undoped stacks' and crystalline oxides' values were calculated beforehand in the DFT code, with the same PAW files. A threshold shift is the vacuum step of a blank, which is the same stack with a layer of HfO₂, less this stack's.", "check_against_measurements": "This method missed its check: for six elements, differences between mean shifts were 0.32 V off, where 0.25 was allowed and predicting no change gives 0.44. That supports a large change's direction, and not its size. The other quantities are unchecked. Measured with Al alone, in other stacks: +40 mV for each 10¹⁴/cm² (Suarez-Segovia et al., IEEE Electron Device Letters), and +0.12 V for 0.56 nm of its oxide (Zheng et al., IEEE Transactions on Electron Devices, 2022). Measured with Sc alone, in other stacks: −0.05 V for a whole film of its oxide, with fixed charge taken out (Adachi et al., ECS Transactions 11(4), 157, 2007).", "limits": "There is no silicon channel, gate metal or fixed charge, and the layer was put at the interface by hand. The potentials have no explicit long-range electrostatics. PET-MAD's energies favour large dipoles more than r²SCAN's do, so it probably exaggerates differences between layers. The slab's free faces can set its gap. The melt's height is fixed by an assumed volume for each oxide, which the added thickness mostly repeats.", "note": "This is one small glass. Its step scatters from glass to glass by 0.6 to 1.2 V, depending on the layer, so only the mean of many is a prediction. A state's shares are as the DFT code divides it among the atoms, and another division would give other shares.", "zero_of_the_shifts": "The blank only adds HfO₂ to HfO₂, which should shift nothing, yet its vacuum step lies 0.26 ± 0.05 V from that of the stack with no layer, for an unknown cause. So the zero of these shifts is unsure by about that much, and those from the blank were mostly more negative than the measured ones. This layer's mean shift is negative from the blank and positive from the stack with no layer, so the calculation doesn't show which way it moves a threshold.", "threshold_shift_of_all_cells_V": {"mean": -0.108, "standard_error": 0.071, "cells": 127, "mean_from_the_stack_with_no_layer": 0.156}, "r2SCAN": {"vacuum_step_hafnia_less_silica_eV": -1.226, "slab_gap_eV": 4.204, "highest_filled_state_shares": {"O": 0.95, "Si": 0.0, "Hf": 0.04, "Al": 0.0, "Sc": 0.01}, "lowest_empty_state_shares": {"O": 0.39, "Si": 0.0, "Hf": 0.61, "Al": 0.0, "Sc": 0.0}, "threshold_shift_V": 0.478, "largest_force_left_eV_per_angstrom": 0.082, "dopants": {"Al": {"effective_coordination_number": 4.24, "oxygen_bond_angstrom": 1.797, "share_of_its_oxygens_on_Si": 0.59, "share_of_its_oxygens_on_Hf": 0.47}, "Sc": {"effective_coordination_number": 5.23, "oxygen_bond_angstrom": 2.092, "share_of_its_oxygens_on_Si": 0.38, "share_of_its_oxygens_on_Hf": 0.62}}, "Si_O_Si_bridges": 40, "oxygens_on_one_Si": 15, "O_O_bonds": 0}, "structure_from_the_learned_potentials": {"cell_angstrom": [10.5, 10.5, 28.0], "elements": "O Si Si O Si Si O O O O O O O O Si Si O Si O O Si O Si O O O O O O O O O Si Si Si Si O Si O O O O O O O O O Si Si Si O O Si O Si Si Si O O Si O Si O O O O O O O O Si O O O O Hf O Hf Hf O O Hf O O Hf O O O O O O O O O Hf O O O O Hf Hf O Hf Hf Hf O O Hf O Hf O O Hf Hf Hf O Hf O Hf Hf O Hf O O O O O O O O O O O O Hf O O Hf O O Hf Hf O O O Al O O O O O O O Sc Sc Al O Sc O Sc O Al Al O", "tags": "00111101010010011110101010000111100000111001111110000100010111100000100121211221211121122222111212121221122221222221121211111112212111122221121211111111111111111111", "positions_angstrom": [[3.792, 8.636, 7.403], [7.759, 6.128, 5.67], [9.142, 1.004, 8.944], [5.32, 7.529, 12.333], [10.459, 8.768, 8.619], [2.038, 9.736, 10.796], [2.529, 9.743, 5.474], [3.946, 5.132, 9.57], [0.84, 8.974, 7.278], [9.682, 7.384, 8.666], [9.82, 1.981, 7.806], [0.315, 0.647, 5.786], [0.961, 8.977, 9.86], [5.934, 2.507, 5.38], [5.158, 8.145, 8.145], [6.014, 0.448, 12.876], [7.963, 3.092, 11.582], [3.11, 1.375, 8.779], [3.826, 3.452, 11.55], [5.305, 6.587, 7.762], [0.99, 0.601, 13.389], [7.894, 6.068, 7.281], [4.737, 8.594, 11.314], [7.062, 10.428, 5.334], [5.865, 2.91, 9.829], [6.581, 5.103, 5.222], [7.075, 1.338, 7.532], [5.059, 8.904, 5.097], [7.426, 7.683, 5.261], [5.158, 8.398, 9.732], [3.107, 8.664, 11.371], [7.519, 1.076, 9.701], [8.215, 1.576, 11.201], [0.003, 4.905, 5.809], [1.467, 10.311, 6.559], [2.9, 5.617, 5.603], [6.392, 8.9, 7.402], [5.436, 4.038, 5.688], [2.888, 3.845, 13.979], [5.74, 9.684, 16.9], [9.675, 1.362, 10.47], [0.161, 3.307, 5.656], [8.515, 2.015, 5.483], [6.927, 5.384, 11.641], [1.15, 10.446, 11.93], [0.207, 2.15, 13.289], [2.694, 2.867, 9.192], [10.151, 2.766, 14.752], [6.084, 1.767, 8.779], [7.073, 1.446, 5.914], [10.377, 5.223, 7.408], [4.625, 1.343, 8.111], [3.629, 8.592, 5.768], [8.883, 5.074, 9.614], [6.535, 8.962, 5.763], [9.963, 1.967, 6.186], [4.356, 5.309, 8.027], [2.472, 0.972, 13.885], [9.2, 5.596, 5.088], [2.976, 4.02, 10.32], [2.933, 0.351, 10.013], [6.814, 10.125, 15.707], [9.339, 9.969, 8.575], [1.372, 5.433, 5.135], [4.016, 4.548, 5.016], [2.956, 5.472, 7.229], [5.168, 4.098, 7.303], [2.117, 0.875, 7.633], [10.484, 1.676, 15.898], [3.246, 7.139, 5.196], [9.157, 5.873, 8.261], [7.574, 0.667, 12.364], [4.277, 7.448, 22.984], [7.884, 5.132, 16.484], [0.779, 10.262, 22.939], [4.22, 2.47, 17.591], [2.505, 8.721, 17.384], [0.779, 3.642, 21.449], [4.279, 8.894, 21.462], [0.407, 4.199, 14.782], [6.031, 5.057, 20.967], [2.522, 5.051, 18.89], [6.261, 7.01, 17.803], [5.984, 10.232, 14.324], [4.278, 3.641, 21.451], [3.977, 6.546, 15.923], [4.402, 9.087, 19.223], [6.031, 10.307, 20.977], [0.778, 5.008, 22.924], [7.776, 10.262, 22.938], [7.781, 5.009, 22.924], [2.529, 5.056, 20.968], [7.717, 4.214, 19.062], [0.732, 9.045, 19.34], [2.496, 10.299, 18.771], [7.776, 2.204, 22.98], [9.096, 1.718, 18.189], [7.776, 7.449, 22.982], [6.284, 1.842, 17.882], [6.028, 6.304, 22.554], [5.932, 0.038, 18.862], [4.277, 2.202, 22.982], [0.779, 8.896, 21.464], [0.81, 2.428, 17.719], [9.646, 5.224, 18.775], [2.529, 2.527, 21.167], [9.529, 7.781, 21.172], [7.778, 8.895, 21.463], [9.527, 10.308, 20.982], [5.887, 5.24, 18.708], [6.028, 7.781, 21.171], [2.528, 10.308, 20.98], [9.528, 6.302, 22.554], [9.527, 1.06, 22.563], [2.528, 6.304, 22.554], [4.03, 6.37, 18.763], [9.614, 10.425, 18.916], [0.778, 2.204, 22.978], [7.94, 2.962, 17.035], [6.028, 1.056, 22.561], [8.017, 9.039, 15.628], [9.104, 5.398, 14.757], [10.444, 10.22, 14.226], [4.177, 1.06, 19.098], [9.103, 7.068, 18.293], [5.388, 4.268, 17.04], [7.745, 9.628, 19.253], [9.528, 2.529, 21.168], [4.282, 10.26, 22.936], [4.413, 2.53, 15.547], [4.28, 5.008, 22.924], [4.319, 3.834, 19.324], [0.8, 3.827, 19.378], [2.505, 1.237, 17.287], [4.269, 4.693, 15.24], [9.529, 5.056, 20.966], [6.027, 2.528, 21.168], [7.777, 3.643, 21.449], [2.529, 7.782, 21.172], [2.514, 3.782, 17.339], [4.35, 7.836, 17.4], [2.528, 1.059, 22.562], [7.836, 0.909, 15.921], [0.778, 7.448, 22.983], [7.61, 6.58, 14.184], [9.438, 10.408, 15.638], [10.094, 9.695, 17.098], [9.864, 3.899, 17.302], [1.007, 6.218, 18.442], [1.604, 4.57, 10.947], [9.696, 5.039, 12.644], [0.868, 1.064, 19.174], [5.302, 10.069, 11.74], [1.136, 4.163, 12.796], [7.96, 7.196, 16.648], [6.341, 6.306, 13.022], [5.432, 4.911, 13.699], [5.75, 3.658, 11.765], [5.252, 1.884, 13.021], [0.488, 7.863, 17.412], [9.952, 6.86, 15.816], [3.679, 2.2, 13.969], [8.549, 4.798, 11.296], [8.592, 3.216, 14.927]]}, "structure_after_r2SCAN": {"cell_angstrom": [10.5, 10.5, 28.0], "elements": "O Si Si O Si Si O O O O O O O O Si Si O Si O O Si O Si O O O O O O O O O Si Si Si Si O Si O O O O O O O O O Si Si Si O O Si O Si Si Si O O Si O Si O O O O O O O O Si O O O O Hf O Hf Hf O O Hf O O Hf O O O O O O O O O Hf O O O O Hf Hf O Hf Hf Hf O O Hf O Hf O O Hf Hf Hf O Hf O Hf Hf O Hf O O O O O O O O O O O O Hf O O Hf O O Hf Hf O O O Al O O O O O O O Sc Sc Al O Sc O Sc O Al Al O", "tags": "00111101010010011110101010000111100000111001111110000100010111100000100121211221211121122222111212121221122221222221121211111112212111122221121211111111111111111111", "positions_angstrom": [[3.792, 8.636, 7.403], [7.759, 6.128, 5.67], [9.202, 1.054, 8.994], [5.463, 7.816, 12.338], [10.517, 8.742, 8.655], [2.077, 9.731, 10.758], [2.529, 9.743, 5.474], [4.016, 5.071, 9.594], [0.84, 8.974, 7.278], [9.672, 7.391, 8.671], [9.82, 1.981, 7.806], [0.315, 0.647, 5.786], [1.11, 8.811, 9.839], [5.934, 2.507, 5.38], [5.158, 8.145, 8.145], [6.048, 0.659, 12.686], [7.92, 3.275, 11.554], [3.124, 1.358, 8.761], [3.742, 3.379, 11.56], [5.305, 6.587, 7.762], [0.943, 0.832, 13.112], [7.894, 6.068, 7.281], [4.795, 8.782, 11.284], [7.062, 10.428, 5.334], [5.866, 2.966, 9.76], [6.581, 5.103, 5.222], [7.075, 1.338, 7.532], [5.059, 8.904, 5.097], [7.426, 7.683, 5.261], [5.129, 8.422, 9.718], [3.172, 8.785, 11.485], [7.572, 1.186, 9.699], [8.257, 1.768, 11.185], [0.003, 4.905, 5.809], [1.467, 10.311, 6.559], [2.9, 5.617, 5.603], [6.392, 8.9, 7.402], [5.436, 4.038, 5.688], [2.769, 4.282, 13.696], [5.737, 9.878, 16.622], [9.713, 1.587, 10.464], [0.161, 3.307, 5.656], [8.515, 2.015, 5.483], [6.94, 5.614, 11.497], [1.083, 10.542, 11.712], [0.016, 2.312, 13.013], [2.696, 2.844, 9.171], [10.014, 2.915, 14.492], [6.091, 1.778, 8.763], [7.073, 1.446, 5.914], [10.377, 5.223, 7.408], [4.625, 1.343, 8.111], [3.629, 8.592, 5.768], [8.892, 5.034, 9.572], [6.535, 8.962, 5.763], [9.963, 1.967, 6.186], [4.356, 5.309, 8.027], [2.404, 1.394, 13.458], [9.2, 5.596, 5.088], [2.952, 3.995, 10.282], [2.992, 0.306, 9.959], [6.784, 10.32, 15.42], [9.464, 10.003, 8.758], [1.372, 5.433, 5.135], [4.016, 4.548, 5.016], [2.956, 5.472, 7.229], [5.168, 4.098, 7.303], [2.117, 0.875, 7.633], [10.374, 1.83, 15.625], [3.246, 7.139, 5.196], [9.157, 5.873, 8.261], [7.658, 0.804, 12.322], [4.258, 7.694, 22.64], [7.952, 5.416, 16.493], [0.761, 10.508, 22.595], [4.196, 2.701, 17.184], [2.494, 8.989, 17.066], [0.76, 3.888, 21.105], [4.261, 9.14, 21.118], [0.354, 4.288, 14.586], [6.012, 5.303, 20.624], [2.501, 5.284, 18.558], [6.23, 7.264, 17.517], [5.872, 10.413, 14.098], [4.26, 3.888, 21.108], [3.941, 6.839, 15.612], [4.379, 9.34, 18.908], [6.012, 10.553, 20.634], [0.76, 5.254, 22.58], [7.758, 10.508, 22.595], [7.762, 5.255, 22.58], [2.51, 5.302, 20.624], [7.683, 4.369, 18.809], [0.725, 9.289, 19.008], [2.48, 10.563, 18.432], [7.758, 2.45, 22.636], [9.035, 1.945, 17.919], [7.758, 7.695, 22.639], [6.234, 2.063, 17.529], [6.009, 6.55, 22.21], [5.899, 0.279, 18.551], [4.258, 2.448, 22.638], [0.76, 9.142, 21.121], [0.817, 2.681, 17.372], [9.576, 5.469, 18.396], [2.511, 2.774, 20.823], [9.51, 8.027, 20.829], [7.76, 9.141, 21.119], [9.509, 10.554, 20.639], [5.877, 5.465, 18.369], [6.009, 8.027, 20.828], [2.509, 10.554, 20.636], [9.509, 6.549, 22.21], [9.508, 1.307, 22.22], [2.51, 6.55, 22.21], [4.008, 6.601, 18.427], [9.588, 10.655, 18.595], [0.76, 2.45, 22.635], [7.895, 3.147, 16.812], [6.009, 1.303, 22.217], [7.989, 9.246, 15.272], [9.141, 5.585, 14.686], [10.493, 10.39, 13.993], [4.146, 1.313, 18.728], [9.099, 7.36, 18.052], [5.384, 4.502, 16.69], [7.715, 9.866, 18.916], [9.509, 2.775, 20.825], [4.264, 10.506, 22.592], [4.288, 2.827, 15.12], [4.261, 5.254, 22.581], [4.3, 4.069, 18.965], [0.79, 4.047, 19.024], [2.483, 1.481, 16.919], [4.168, 4.967, 14.977], [9.511, 5.302, 20.623], [6.008, 2.775, 20.824], [7.759, 3.889, 21.106], [2.51, 8.028, 20.828], [2.52, 4.053, 16.966], [4.332, 8.086, 17.097], [2.51, 1.305, 22.218], [7.799, 1.098, 15.625], [0.76, 7.694, 22.639], [7.57, 6.691, 14.166], [9.403, 10.6, 15.338], [10.021, 9.883, 16.798], [9.869, 4.107, 16.95], [0.975, 6.423, 18.094], [1.586, 4.643, 10.775], [9.667, 5.31, 12.546], [0.843, 1.302, 18.805], [5.373, 10.302, 11.499], [1.047, 4.423, 12.632], [7.932, 7.493, 16.432], [6.372, 6.48, 12.923], [5.368, 5.089, 13.429], [5.772, 3.874, 11.585], [5.391, 2.128, 12.791], [0.521, 8.116, 17.141], [10.001, 7.086, 15.598], [3.647, 2.622, 13.412], [8.533, 4.961, 11.246], [8.483, 3.446, 14.712]]}, "run_times": ["melt and quench of 2 cells with the learned potential PET-MAD, 64 runs (164 atoms): 2,060 to 5,225 s each on 4 vCPUs (AMD EPYC, Intel Xeon).", "r²SCAN relaxation, 128 runs (164 atoms): 98 to 963 s each on 16 vCPUs (AMD EPYC, Intel Xeon).", "HSE06 single point, 4 runs (164 atoms): 377 to 1,376 s each on 16 vCPUs (AMD EPYC, Intel Xeon)."]}